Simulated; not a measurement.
{"material": "amorphous SiO₂/largely crystalline HfO₂ with an oxide layer of 75% Zr and 25% Nd", "family": "dipole layers between amorphous silica and largely crystalline hafnia", "design": {"dopant": "Zr", "codopant": "Nd", "share": 25}, "added_cations_1e14_per_cm2": {"Nd": 1.81, "Zr": 5.44}, "method": "Learned potentials made this structure. NEP89 quenched the two films, and PET-MAD relaxed them, and then, with every mass set to 25 u, melted the middle of the stack at 5000 K, held it at 3200 K for 4.5 ps, cooled it to 1400 K in 9 ps and then to 100 K, and relaxed it. r²SCAN in our DFT code at 500 eV (PAW, Γ point, dipole correction) then relaxed it for up to 12 steps, towards 0.12 eV/Å. Atoms tagged 0 stayed where the potentials put them, and those tagged 2 moved as one body. The undoped stacks' and crystalline oxides' values were calculated beforehand in our DFT code, with the same PAW files. A threshold shift is the vacuum step of a blank, which is the same stack with a layer of HfO₂, less this stack's. The learned potential is poor for open 4f shells, so it melted La in place of Nd, and only the DFT relaxation tells the two apart. There Nd is trivalent, with its 4f electrons held in the core, so their levels are left out of the gap.", "check_against_measurements": "This method missed its check: for six elements, differences between mean shifts were 0.32 V off, where 0.25 was allowed and predicting no change gives 0.44. That supports a large change's direction, and not its size. The other quantities are unchecked. No measured shift was compared for Nd. No measured shift was compared for Zr.", "limits": "There is no silicon channel, gate metal or fixed charge, and the layer was put at the interface by hand. The potentials have no explicit long-range electrostatics. PET-MAD's energies favour large dipoles more than r²SCAN's do, so it probably exaggerates differences between layers. The slab's free faces can set its gap. The melt's height is fixed by an assumed volume for each oxide, which the added thickness mostly repeats.", "note": "This is one small glass. Its step scatters from glass to glass by 0.6 to 1.2 V, depending on the layer, so only the mean of many is a prediction. A state's shares are as our DFT code divides it among the atoms, and another division would give other shares.", "caution": "Some of these results are doubtful; see the notes after them.", "zero_of_the_shifts": "The blank only adds HfO₂ to HfO₂, which should shift nothing, yet its vacuum step lies 0.26 ± 0.05 V from that of the stack with no layer, for an unknown cause. So the zero of these shifts is unsure by about that much, and those from the blank were mostly more negative than the measured ones. This layer's mean shift is negative from the blank and positive from the stack with no layer, so the calculation doesn't show which way it moves a threshold.", "threshold_shift_of_all_cells_V": {"mean": -0.208, "standard_error": 0.073, "cells": 128, "mean_from_the_stack_with_no_layer": 0.056}, "r2SCAN": {"vacuum_step_hafnia_less_silica_eV": -2.017, "slab_gap_eV": 3.651, "highest_filled_state_shares": {"O": 0.95, "Si": 0.02, "Hf": 0.01, "Zr": 0.01, "Nd": 0.0}, "lowest_empty_state_shares": {"O": 0.39, "Si": 0.0, "Hf": 0.6, "Zr": 0.01, "Nd": 0.0}, "threshold_shift_V": 0.524, "largest_force_left_eV_per_angstrom": 0.106, "dopants": {"Nd": {"effective_coordination_number": 5.33, "oxygen_bond_angstrom": 2.395, "share_of_its_oxygens_on_Si": 0.45, "share_of_its_oxygens_on_Hf": 0.45}, "Zr": {"effective_coordination_number": 5.04, "oxygen_bond_angstrom": 2.059, "share_of_its_oxygens_on_Si": 0.34, "share_of_its_oxygens_on_Hf": 0.59}}, "Si_O_Si_bridges": 43, "oxygens_on_one_Si": 10, "O_O_bonds": 0}, "HSE06_on_that_structure": {"vacuum_step_hafnia_less_silica_eV": -2.209, "slab_gap_eV": 4.661}, "structure_from_the_learned_potentials": {"cell_angstrom": [10.5, 10.5, 29.0], "elements": "O Si Si O O Si Si O O Si O O Si O O O O O Si O O O O O O O O O Si O O Si O O O Si Si O O O Si O O O Si O O Si O O Si Si Si O Si O O O O Si O O Si Si Si O Si Si O O O O Hf Hf O Hf Hf O O O Hf Hf O O O O O O O O O O Hf O O O Hf Hf Hf O O O O O O Hf O Hf O O O O O O O O O Hf Hf Hf O O O Hf O O O Hf O O Hf Hf Hf O O Hf O O Hf O O Hf O Hf O Zr O O O O Nd Zr O Zr O Zr O O O O Zr O Zr O Nd O O", "tags": "10001011111010010011000010101010111011110000100001011100011010100010011012111211221212221212222112122111222112121122222121111112121121222211112211111111111111111111111", "positions_angstrom": [[9.977, 10.413, 9.924], [2.773, 7.508, 5.94], [5.548, 6.995, 6.744], [3.584, 1.217, 7.685], [2.291, 2.399, 9.794], [3.217, 6.475, 8.45], [10.086, 5.264, 10.473], [1.619, 2.294, 12.377], [3.705, 0.216, 10.264], [4.313, 10.386, 11.765], [7.583, 2.62, 9.131], [2.497, 7.604, 7.539], [0.801, 2.445, 13.773], [8.548, 8.969, 5.782], [0.393, 4.509, 6.518], [8.452, 8.415, 10.967], [6.854, 7.806, 7.256], [10.115, 5.268, 8.881], [3.615, 1.533, 9.315], [5.399, 9.184, 11.796], [9.142, 8.653, 8.352], [6.147, 5.694, 5.982], [2.276, 0.732, 5.552], [8.913, 0.657, 7.319], [0.157, 3.793, 10.844], [10.33, 0.14, 5.174], [0.468, 8.978, 12.332], [8.212, 4.478, 7.225], [1.059, 7.945, 11.3], [4.796, 1.503, 5.402], [8.652, 5.692, 11.048], [2.027, 4.667, 6.472], [2.986, 6.646, 9.974], [8.343, 0.219, 12.236], [4.93, 2.388, 9.731], [0.05, 9.358, 8.772], [6.116, 3.368, 9.27], [3.252, 9.741, 12.818], [4.911, 1.261, 12.451], [2.41, 7.333, 12.229], [6.69, 4.342, 6.683], [7.545, 0.778, 5.058], [4.416, 7.71, 5.787], [2.776, 3.269, 6.062], [8.576, 10.046, 10.771], [5.593, 3.934, 7.825], [2.401, 5.958, 5.504], [9.656, 5.201, 7.334], [9.346, 6.672, 6.723], [6.158, 4.189, 12.81], [8.824, 0.057, 5.787], [1.655, 3.206, 11.051], [8.29, 7.086, 11.882], [1.038, 8.461, 9.739], [1.202, 10.078, 5.88], [2.55, 5.073, 7.96], [4.798, 6.534, 8.104], [0.534, 6.396, 11.115], [2.583, 4.477, 11.463], [6.364, 1.635, 5.815], [6.17, 4.646, 10.269], [6.475, 1.238, 7.398], [5.977, 5.341, 11.713], [3.366, 1.736, 6.169], [7.773, 1.135, 8.381], [0.888, 9.844, 7.47], [2.993, 6.017, 11.436], [8.456, 7.984, 7.048], [6.737, 3.186, 5.57], [4.519, 6.046, 11.908], [7.524, 0.101, 9.614], [1.851, 8.677, 5.286], [4.338, 3.504, 19.79], [4.55, 2.169, 23.516], [2.57, 2.334, 19.57], [6.35, 5.854, 18.334], [0.921, 6.687, 19.968], [2.798, 1.02, 23.94], [1.105, 3.791, 14.646], [7.613, 7.532, 17.816], [2.796, 10.086, 22.413], [6.302, 10.085, 22.411], [4.73, 4.584, 18.214], [4.549, 3.422, 21.934], [9.823, 7.792, 19.845], [6.301, 8.712, 23.881], [9.799, 8.711, 23.892], [8.06, 8.674, 21.929], [0.506, 7.073, 15.659], [2.797, 6.273, 23.941], [6.342, 9.784, 20.19], [4.549, 0.697, 22.125], [9.797, 4.831, 22.417], [8.049, 5.95, 22.121], [6.3, 1.02, 23.939], [2.689, 7.414, 19.629], [7.949, 8.398, 19.591], [4.549, 7.419, 23.513], [0.656, 5.252, 16.268], [1.041, 8.673, 21.929], [8.051, 3.424, 21.932], [4.486, 9.565, 18.241], [4.968, 1.694, 19.223], [6.332, 4.404, 20.234], [1.048, 0.7, 22.124], [2.796, 4.832, 22.419], [4.548, 5.947, 22.126], [1.001, 3.614, 19.453], [5.004, 6.952, 17.162], [6.3, 3.461, 23.887], [2.612, 4.739, 20.312], [8.051, 0.7, 22.121], [2.595, 4.667, 16.556], [8.505, 10.208, 18.756], [1.048, 3.422, 21.937], [2.795, 8.712, 23.881], [6.299, 6.272, 23.94], [8.051, 2.167, 23.514], [6.299, 4.833, 22.416], [5.183, 8.802, 16.345], [4.55, 8.672, 21.929], [6.42, 4.761, 16.184], [6.105, 7.192, 19.863], [9.88, 1.067, 17.979], [6.712, 6.732, 12.103], [8.086, 4.762, 18.233], [9.9, 4.786, 20.354], [8.05, 7.419, 23.512], [9.25, 4.787, 15.849], [9.795, 3.459, 23.89], [2.948, 0.555, 18.678], [8.226, 3.578, 19.805], [1.046, 7.42, 23.513], [0.761, 5.489, 18.362], [9.796, 6.268, 23.941], [9.799, 10.081, 22.414], [9.799, 1.016, 23.942], [1.046, 5.948, 22.125], [4.366, 8.386, 19.889], [3.058, 9.961, 20.36], [7.578, 2.282, 18.308], [7.948, 3.458, 16.431], [2.799, 3.462, 23.892], [1.048, 2.166, 23.519], [9.753, 2.176, 13.539], [2.406, 2.608, 16.064], [9.146, 1.708, 16.253], [6.446, 10.35, 16.673], [4.119, 3.282, 14.987], [1.479, 1.292, 14.745], [8.593, 7.508, 15.422], [5.474, 2.623, 13.721], [0.838, 2.898, 17.517], [4.654, 8.074, 13.364], [8.978, 7.145, 13.305], [4.421, 5.252, 15.943], [9.882, 2.282, 19.634], [9.48, 9.707, 14.964], [7.068, 2.178, 14.819], [4.161, 6.341, 14.419], [8.585, 0.766, 14.194], [3.671, 8.894, 15.149], [6.442, 0.528, 18.493], [6.233, 8.3, 14.684], [1.384, 9.252, 14.372], [1.092, 0.125, 18.049], [3.492, 1.251, 16.885]]}, "structure_after_r2SCAN": {"cell_angstrom": [10.5, 10.5, 29.0], "elements": "O Si Si O O Si Si O O Si O O Si O O O O O Si O O O O O O O O O Si O O Si O O O Si Si O O O Si O O O Si O O Si O O Si Si Si O Si O O O O Si O O Si Si Si O Si Si O O O O Hf Hf O Hf Hf O O O Hf Hf O O O O O O O O O O Hf O O O Hf Hf Hf O O O O O O Hf O Hf O O O O O O O O O Hf Hf Hf O O O Hf O O O Hf O O Hf Hf Hf O O Hf O O Hf O O Hf O Hf O Zr O O O O Nd Zr O Zr O Zr O O O O Zr O Zr O Nd O O", "tags": "10001011111010010011000010101010111011110000100001011100011010100010011012111211221212221212222112122111222112121122222121111112121121222211112211111111111111111111111", "positions_angstrom": [[9.974, 10.402, 9.928], [2.773, 7.508, 5.94], [5.548, 6.995, 6.744], [3.584, 1.217, 7.685], [2.313, 2.422, 9.675], [3.217, 6.475, 8.45], [10.09, 5.208, 10.464], [1.777, 2.149, 12.209], [3.724, 0.2, 10.205], [4.416, 10.281, 11.636], [7.601, 2.613, 9.13], [2.497, 7.604, 7.539], [1.002, 2.187, 13.628], [8.548, 8.969, 5.782], [0.393, 4.509, 6.518], [8.496, 8.344, 10.905], [6.854, 7.806, 7.256], [10.115, 5.268, 8.881], [3.64, 1.535, 9.288], [5.524, 9.097, 11.567], [9.142, 8.653, 8.352], [6.147, 5.694, 5.982], [2.276, 0.732, 5.552], [8.913, 0.657, 7.319], [0.192, 3.747, 10.833], [10.33, 0.14, 5.174], [0.542, 8.946, 12.338], [8.212, 4.478, 7.225], [1.07, 7.895, 11.289], [4.796, 1.503, 5.402], [8.632, 5.601, 11.008], [2.027, 4.667, 6.472], [2.987, 6.654, 9.978], [8.322, 0.075, 12.238], [4.949, 2.388, 9.74], [0.05, 9.358, 8.772], [6.13, 3.356, 9.247], [3.423, 9.578, 12.704], [5.054, 1.12, 12.347], [2.397, 7.227, 12.252], [6.69, 4.342, 6.683], [7.545, 0.778, 5.058], [4.416, 7.71, 5.787], [2.776, 3.269, 6.062], [8.569, 9.985, 10.741], [5.593, 3.934, 7.825], [2.401, 5.958, 5.504], [9.656, 5.201, 7.334], [9.346, 6.672, 6.723], [6.3, 4.141, 12.706], [8.824, 0.057, 5.787], [1.701, 3.167, 10.971], [8.333, 7.019, 11.817], [1.029, 8.444, 9.737], [1.202, 10.078, 5.88], [2.55, 5.073, 7.96], [4.798, 6.534, 8.104], [0.502, 6.369, 11.095], [2.616, 4.438, 11.416], [6.364, 1.635, 5.815], [6.201, 4.67, 10.188], [6.475, 1.238, 7.398], [6.036, 5.306, 11.646], [3.366, 1.736, 6.169], [7.773, 1.135, 8.381], [0.888, 9.844, 7.47], [3.024, 5.973, 11.418], [8.456, 7.984, 7.048], [6.737, 3.186, 5.57], [4.569, 5.997, 11.839], [7.522, 0.09, 9.607], [1.851, 8.677, 5.286], [4.668, 3.201, 19.536], [4.882, 1.827, 23.252], [2.903, 2.028, 19.366], [6.688, 5.56, 18.127], [1.292, 6.368, 19.717], [3.131, 0.679, 23.676], [1.322, 3.542, 14.481], [7.96, 7.226, 17.577], [3.129, 9.744, 22.149], [6.635, 9.743, 22.147], [5.037, 4.31, 17.977], [4.882, 3.08, 21.67], [10.164, 7.458, 19.617], [6.634, 8.37, 23.617], [10.132, 8.369, 23.628], [8.393, 8.332, 21.666], [0.83, 6.91, 15.458], [3.13, 5.931, 23.678], [6.682, 9.488, 19.948], [4.882, 0.355, 21.861], [10.13, 4.489, 22.153], [8.382, 5.608, 21.858], [6.633, 0.678, 23.675], [3.052, 7.109, 19.37], [8.306, 8.1, 19.348], [4.882, 7.078, 23.249], [0.964, 5.067, 16.019], [1.374, 8.332, 21.666], [8.384, 3.082, 21.668], [4.85, 9.343, 17.998], [5.305, 1.414, 18.985], [6.658, 4.105, 19.987], [1.381, 0.359, 21.86], [3.129, 4.491, 22.156], [4.881, 5.605, 21.862], [1.324, 3.293, 19.2], [5.31, 6.735, 17.042], [6.634, 3.12, 23.623], [2.912, 4.448, 20.051], [8.384, 0.358, 21.857], [2.888, 4.455, 16.311], [8.851, 9.909, 18.512], [1.381, 3.08, 21.673], [3.128, 8.371, 23.617], [6.632, 5.93, 23.676], [8.384, 1.825, 23.251], [6.632, 4.492, 22.152], [5.506, 8.546, 16.128], [4.883, 8.33, 21.666], [6.744, 4.596, 16.027], [6.478, 6.904, 19.651], [10.231, 0.751, 17.709], [6.737, 6.715, 12.061], [8.431, 4.468, 18.028], [10.232, 4.441, 20.101], [8.384, 7.078, 23.248], [9.538, 4.671, 15.655], [10.128, 3.117, 23.627], [3.275, 0.279, 18.43], [8.555, 3.242, 19.558], [1.378, 7.078, 23.25], [1.074, 5.202, 18.104], [10.129, 5.926, 23.678], [10.132, 9.74, 22.151], [10.132, 0.674, 23.678], [1.38, 5.606, 21.862], [4.725, 8.095, 19.604], [3.404, 9.646, 20.095], [7.877, 1.996, 18.08], [8.275, 3.285, 16.224], [3.132, 3.12, 23.628], [1.381, 1.825, 23.255], [9.969, 1.857, 13.404], [2.736, 2.391, 15.825], [9.466, 1.546, 16.061], [6.822, 10.092, 16.42], [4.451, 3.096, 14.804], [1.752, 1.05, 14.563], [8.961, 7.341, 15.326], [5.792, 2.455, 13.536], [1.202, 2.568, 17.3], [4.942, 7.964, 13.181], [9.083, 7.008, 13.196], [4.729, 5.054, 15.778], [10.21, 1.944, 19.364], [9.797, 9.505, 15.012], [7.356, 2.032, 14.686], [4.501, 6.244, 14.33], [8.794, 0.506, 14.18], [3.969, 8.748, 15.002], [6.776, 0.241, 18.25], [6.551, 8.174, 14.458], [1.681, 9.074, 14.272], [1.428, -0.212, 17.811], [3.806, 1.033, 16.666]]}, "notes_on_the_results": {"known_limit": "Where our DFT code holds a lanthanide's 4f shell in the core, it uses pslibrary's PAW files with an added f projector. That projector was set by agreement with VASP, so a repeat in VASP isn't wholly independent. "}, "run_times": ["melt and quench of 2 cells with the learned potential PET-MAD, 64 runs (167 atoms): 2,151 to 5,577 s each on 4 vCPUs (AMD EPYC, Intel Xeon).", "r²SCAN relaxation in our DFT code, 128 runs (167 atoms): 138 to 775 s each on 16 vCPUs (AMD EPYC, Intel Xeon).", "HSE06 single point in our DFT code, 4 runs (167 atoms): 468 to 963 s each on 16 vCPUs (AMD EPYC, Intel Xeon)."]}